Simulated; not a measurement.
{"formula": "C8H10N4NiO6S2", "space_group": "P-1", "property": "relaxed structure and formation energy", "method": {"name": "r²SCAN+rVV10", "program": "dft", "known_error": "On molecular and organic crystals with hydrogen in our tests, none with a Hubbard U, it put 14 formation energies 0.1 eV per atom below their measured enthalpies, and made volumes 5% too small, on average. Its competing phases and elements may have used one too. Put on one zero, their energies agreed within 0.13 meV per atom in nine of ten, but about one magnetic run in fifty ended in another state."}, "notes": ["The hull is built from a list of measured and predicted phases of these elements, in the same method. Most of those were relaxed by a learned potential and then loosely by DFT, which in a few left the potential's cell as it was.", "In our tests the cohesive energies of 22 transition metals missed by 0.4 eV per atom on average, and a compound carries its elements' errors in proportion.", "The formation energy leaves out zero-point energy, which matters with so much hydrogen, and in our tests those of compounds rich in N–H bonds lay 0.06 to 0.19 eV per atom below their measured enthalpies.", "An organic compound can lie far above the hull and still keep, since its bonds change only over high barriers.", "The groups are judged by their atoms' distances, and leave out bonds to metals.", "A label such as C1 counts that element's sites, in the structure's order.", "Our list of phases has no other structure of this formula, so none was compared.", "Without a U, the gap in r²SCAN+rVV10 of a compound with moments on an open d shell can be several times too narrow.", "r²SCAN+rVV10 can choose the wrong magnetic order, or give one to a crystal that really has none."], "caution": "Some of these results are doubtful; see the notes after them.", "structure": {"cell": {"a": 6.906, "b": 6.887, "c": 7.143, "alpha": 91.32, "beta": 104.16, "gamma": 114.19}, "sites": [["Ni", "1a", 0, 0, 0], ["C", "2i", 0.1091, 0.8006, 0.6556], ["C", "2i", 0.1833, 0.6509, 0.7294], ["C", "2i", 0.2609, 0.8027, 0.3833], ["C", "2i", 0.3102, 0.5899, 0.6379], ["O", "2i", -0.0042, 0.1174, 0.2715], ["O", "2i", 0.2321, 0.2917, 0.9896], ["O", "2i", 0.399, 0.4653, 0.7], ["N", "2i", 0.149, 0.8665, 0.4812], ["N", "2i", 0.3447, 0.6698, 0.467], ["H", "2i", 0.0884, 0.9709, 0.4149], ["H", "2i", 0.1536, 0.5911, 0.8627], ["H", "2i", 0.2924, 0.3328, 0.8773], ["H", "2i", 0.3548, 0.3644, 0.1065], ["H", "2i", 0.4379, 0.6214, 0.4007], ["S", "2i", 0.2991, 0.888, 0.1699]], "relaxed_in": "r²SCAN+rVV10", "before_relaxation": {"source": "a measured one from the Crystallography Open Database", "space_group": "P-1", "cell": {"a": 6.882, "b": 7.052, "c": 7.191, "alpha": 91.08, "beta": 103.51, "gamma": 113.13}, "sites": [["Ni", "1a", 0, 0, 0], ["C", "2i", 0.108, 0.8125, 0.663], ["C", "2i", 0.1834, 0.6554, 0.72], ["C", "2i", 0.2604, 0.8101, 0.3753], ["C", "2i", 0.3135, 0.5897, 0.6324], ["O", "2i", 0.002, 0.1148, 0.276], ["O", "2i", 0.2377, 0.2699, 0.9953], ["O", "2i", 0.3962, 0.4614, 0.6948], ["N", "2i", 0.1469, 0.857, 0.4759], ["N", "2i", 0.3376, 0.671, 0.4633], ["H", "2i", 0.0947, 0.9495, 0.424], ["H", "2i", 0.1682, 0.6206, 0.8327], ["H", "2i", 0.29, 0.3451, 0.8924], ["H", "2i", 0.355, 0.368, 0.0936], ["H", "2i", 0.4158, 0.6245, 0.4073], ["S", "2i", 0.3011, 0.8834, 0.1682]]}}, "values": {"formation_energy_eV_per_atom": -0.542, "energy_above_hull_meV_per_atom": 128, "cohesive_energy_eV_per_atom": 4.81, "band_gap_eV": 2.2, "gap_is_direct": true, "least_direct_gap_eV": 2.2, "density_g_per_cm3": 2.13, "volume_Å3_per_atom": 9.6, "magnetic_order": "ferromagnetic", "kind_of_order_is_decided_in_this_method": false, "net_moment_μB_per_formula_unit": 2.0, "covalent_groups_of_non_metals_per_formula_unit": {"C4H3N2O2S": 2, "H2O": 2}, "dimensions_of_bonding": 1, "is_polar": false, "nearest_neighbours_Å": {"O–H": 0.98, "N–H": 1.03, "C–H": 1.08, "C–O": 1.27, "C–N": 1.34, "C–S": 1.69, "Ni–O": 2.01}, "neighbours": {"Ni": "4 O (2 at 2.01 and 2 at 2.10 Å) and 2 S at 2.54 Å [NiO₄S₂ octahedron]", "C1 and C4": "1 O at 1.27 Å, 1 N at 1.38 to 1.39 Å and 1 C at 1.39 Å", "C2": "1 H at 1.08 Å and 2 C at 1.39 Å (C–C–C 120°)", "C3": "2 N at 1.34 and 1.35 Å (116° apart) and 1 S at 1.69 Å", "O1": "1 C at 1.27 Å and 1 Ni at 2.10 Å (C–O–Ni 140°)", "O2": "2 H at 0.98 and 0.99 Å (107° apart) and 1 Ni at 2.01 Å", "O3": "1 C at 1.27 Å", "N1 and N2": "1 H at 1.03 to 1.04 Å and 2 C at 1.34 to 1.39 Å (C–N–C 124 to 125°)", "H1": "1 N at 1.04 Å, facing 1 O at 1.65 Å (N–H···O 169°)", "H2": "1 C at 1.08 Å", "H3": "1 O at 0.99 Å, facing 1 O at 1.71 Å (O–H···O 166°)", "H4": "1 O at 0.98 Å, facing 1 O at 1.82 Å (O–H···O 170°)", "H5": "1 N at 1.03 Å, facing 1 O at 1.75 Å (N–H···O 177°)", "S": "1 C at 1.69 Å and 1 Ni at 2.54 Å (C–S–Ni 111°)"}, "lowest_mixture_of_other_formulas": [{"formula": "NH4HCO3", "space_group": "Pccn", "share_of_atoms": 0.645, "formation_energy_eV_per_atom": -0.965, "structure_is_from": "the Materials Project"}, {"formula": "C", "share_of_atoms": 0.194}, {"formula": "NiS2", "space_group": "Pa-3", "share_of_atoms": 0.097, "formation_energy_eV_per_atom": -0.46, "structure_is_from": "the Materials Project"}, {"formula": "N2", "space_group": "P4_2/mnm", "share_of_atoms": 0.065, "formation_energy_eV_per_atom": -0.047, "structure_is_from": "the Materials Project"}], "energy_above_that_mixture_meV_per_atom": 128}, "measured": ["Measured at 300 K: a = 6.882 Å, b = 7.052 Å, c = 7.191 Å, α = 91.08°, β = 103.51° and γ = 113.13° (Golovnev et al., Polyhedron, 2014; COD 1529227). The relaxed volume is 3.9% smaller. In the measured cell, the relaxed fractional coordinates put every atom but H within 0.18 Å of its measured place, and every H within 0.31 Å. A measured place of H is often rough, above all where it was found with X-rays, which hardly see H and put it too near the atom that it is bonded to. One C atom's nearest O in the measured crystal lies at 1.22 Å, and in the relaxed one those two lie 1.27 Å apart. Either the calculation or the measurement may be at fault, since published coordinates are often much less sure than the cell.", "Measured: volume 9.99 Å³/atom (300 K, diffraction)."], "notes_on_the_results": {"notes": ["DFT reaches this structure both by itself and after a learned potential has taken the relaxation's first steps. No distortion of lower symmetry was looked for, except any that an order of spins or orbitals brings, so the crystal may be unstable against one.", "Another state ties with parallel spins, which are shown by convention.", "The lowest orders that were compared lie within 1 meV per magnetic atom of each other, so in this method the crystal would order only below about 10 K, if at all, unless other pairs of spins couple more strongly.", "The strongest bonds, judged by their lengths, form chains, and the shortest contact between those is O–H at 1.71 Å. Between atoms other than H it is O–O at 2.68 Å.", "The formation energy is relative to ferromagnetic fcc Ni, graphite, O₂ molecules, N₂ molecules, H₂ molecules and orthorhombic S₈.", "The magnetic order is undecided, since the lowest states are too close to rank with confidence.", "The gap depends on the order: in r²SCAN+rVV10 and on the same k-points, another state, with opposed spins and no net moment, has a gap that is 0.06 eV wider.", "The band gap is direct, at the zone-boundary point k = (0.5, −0.5, 0). Both edges of the gap belong to the minority spin. Here k is in the reciprocal axes of the conventional cell."]}, "run_times": {"relaxation_and_ground_state": ["The learned potential PET-OMat, first guess at the structure, which DFT may not use (31 atoms): 16 s on 4 vCPUs (Intel Xeon).", "r²SCAN+rVV10 single point, 15 runs: from 5 s (31 atoms, 24 k-points, spin-polarised, light settings) to 17 s (62 atoms, 12 k-points, spin-polarised, light settings) on 16 vCPUs, summing to 2.5 min.", "r²SCAN+rVV10 relaxation, 6 runs (spin-polarised): from 18 s (31 atoms, 3×3×3 k-mesh, 8 steps) to 42 s (62 atoms, 80 k-points, 2 steps) on 16 vCPUs, summing to 3.0 min.", "r²SCAN+rVV10 single point with band energies, 3 runs (31 atoms, 160 k-points, spin-polarised): from 29 s (bands at 45 k-points) to 47 s (bands at 140 k-points) on 16 vCPUs (AMD EPYC), summing to 1.8 min.", "Together these used 2.0 vCPU-hours."]}}